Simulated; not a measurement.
{"formula": "Nb2AlC", "space_group": "P6_3/mmc", "property": "the optical frequencies, with the atoms that move in each", "method": {"name": "lattice dynamics at Γ, starting from the crystal as relaxed in PBE+D3", "program": "our DFT code", "run_in": "PBE+D3", "as_run": ["Our DFT code calculated the vibrations at Γ by perturbation theory in PBE+D3, for the relaxed crystal."], "in_general": "The harmonic frequencies at the zone centre of the primitive cell are calculated in the ground state's own method and magnetic order, for a metal or an insulator. They leave out the longitudinal shift, anharmonicity and the rest of the zone, so they can't show that a crystal is stable. Against 15 or more crystals' measurements, r²SCAN's and HSE06's highest frequency was typically 2 or 3% off, more if soft. Our DFT code gives the force constants, or VASP the forces on displaced atoms, from which our own scripts take them. The scripts impose the crystal's symmetry and the acoustic sum rule, and find the modes."}, "notes": ["Our DFT code calculated the vibrations at Γ by perturbation theory in PBE+D3, for the relaxed crystal."], "structure": {"cell": {"a": 3.084, "c": 13.811}, "sites": [["Nb", "4f", "1/3", "2/3", 0.5899], ["Al", "2c", "1/3", "2/3", 0.25], ["C", "2a", 0, 0, 0]], "relaxed_in": "PBE+D3", "starting_structure": "a calculated one from the Materials Project"}, "values": {"lowest_optical_vibration_at_Γ_in_cm⁻¹": 86, "highest_vibration_at_Γ_without_the_longitudinal_shift_in_cm⁻¹": 651}, "notes_on_the_results": {"notes": ["Optical vibrations at Γ in cm⁻¹, each with the element that has the largest share of its kinetic energy: 86 (×2, 94% Nb), 127 (94% Nb), 149 (×2, 51% Nb), 183 (×2, 100% Nb), 190 (×2, 88% Al), 203 (×2, 51% Al), 220 (80% Nb), 260 (100% Nb), 354 (80% Al), 364 (88% Al), 636 (94% C), 638 (94% C), 651 (×2, 94% C), 651 (×2, 94% C).", "Each element's frequency in cm⁻¹, if one of its atoms moved in every primitive cell, all in step, with the other atoms held, as a root mean square over sites and directions: Nb 195, Al 243 and C 628. That leaves out the forces between an atom and its own copies, the nearest 3.1 Å away, so an atom that moved alone could be far faster. The root mean square of all the frequencies at Γ, with the three acoustic ones as zero, is 364 cm⁻¹."]}, "run_times": {"this_calculation": ["Our DFT code, PBE+D3 DFPT Γ-point phonons with their ground state (8 atoms, 1,024 k-points): 29 s on 16 vCPUs (AMD EPYC)."]}}